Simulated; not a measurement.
{"formula": "Sc2AgC", "space_group": "R-3m", "property": "relaxed structure and formation energy", "method": {"name": "r²SCAN", "program": "dft", "known_error": "On alloys and other crystals with few anions or none in our tests, it missed measured formation enthalpies by 0.05 eV per atom and volumes by 1.5% on average. Its competing phases and elements may have used any of our builds. Put on one zero, their energies agreed within 0.13 meV per atom in nine of ten, but about one magnetic run in fifty ended in another state."}, "notes": ["A learned potential took the relaxation's first steps, and DFT finished it. No distortion of lower symmetry was looked for, except any that an order of spins or orbitals brings, so the crystal may be unstable against one.", "The hull is built from a list of measured and predicted phases of these elements, in the same method. Most of those were relaxed by a learned potential and then loosely by DFT, which in a few left the potential's cell as it was.", "In our tests the cohesive energies of 22 transition metals missed by 0.4 eV per atom on average, and a compound carries its elements' errors in proportion.", "The states at the Fermi level are averaged over about 0.1 eV.", "The formation energy is relative to hcp Sc (ferromagnetic in r²SCAN, unlike the real metal; the moments lower that metal by about 40 meV per Sc atom), fcc Ag and graphite.", "Our list of phases has no other structure of this formula, so none was compared.", "r²SCAN can give a metal moments that are too large, or that the real one lacks, and can choose the wrong order."], "caution": "Some of these results are doubtful; see the notes after them.", "values": {"formation_energy_eV_per_atom": -0.444, "energy_above_hull_meV_per_atom": 54, "cohesive_energy_eV_per_atom": 5.08, "band_gap_eV": 0.0, "states_at_fermi_level_per_eV_per_atom": 0.42, "unenhanced_sommerfeld_coefficient_mJ_per_K2_per_mol_of_atoms": 0.99, "density_g_per_cm3": 5.06, "volume_Å3_per_atom": 17.22, "magnetic_order": "ferromagnetic", "kind_of_order_is_decided_in_this_method": false, "net_moment_μB_per_formula_unit": 0.99, "dimensions_of_bonding": 3, "is_polar": false, "nearest_neighbours_Å": {"Sc–C": 2.28, "Sc–Ag": 3.04}, "neighbours": {"Sc": "3 C at 2.28 Å, 3 Ag at 3.04 Å and 9 Sc (3 at 3.12 and 6 at 3.33 Å)", "Ag": "6 Sc at 3.04 Å and 6 Ag at 3.33 Å [cuboctahedron]", "C": "6 Sc at 2.28 Å [CSc₆ octahedron, angles 86 to 94°]"}, "lowest_mixture_of_other_formulas": [{"formula": "Sc4C3", "space_group": "I-43d", "share_of_atoms": 0.438, "formation_energy_eV_per_atom": -0.641, "structure_is_from": "the Materials Project"}, {"formula": "ScAg2", "space_group": "I4/mmm", "share_of_atoms": 0.375, "formation_energy_eV_per_atom": -0.292, "structure_is_from": "the Materials Project"}, {"formula": "Sc2C", "space_group": "R-3m", "share_of_atoms": 0.188, "formation_energy_eV_per_atom": -0.579, "structure_is_by_analogy": true}], "energy_above_that_mixture_meV_per_atom": 54}, "structure": {"cell": {"a": 3.331, "c": 21.5}, "sites": [["Sc", "6c", 0, 0, 0.2237], ["Ag", "3a", 0, 0, 0], ["C", "3b", 0, 0, 0.5]], "relaxed_in": "r²SCAN", "before_relaxation": {"source": "a calculated one from the Alexandria database", "space_group": "R-3m", "cell": {"a": 3.358, "c": 21.469}, "sites": [["Sc", "6c", 0, 0, 0.2234], ["Ag", "3a", 0, 0, 0], ["C", "3b", 0, 0, 0.5]]}}, "notes_on_the_results": {"notes": ["A rougher run with slight opposed spins ended close enough in energy to parallel spins that those may not be the lowest, so the kind of order isn't decided.", "Through its 3 C, Sc shares edges with 3 Sc, and corners with 9 Sc (Sc–C–Sc 94 to 180°). That count leaves out Ag."]}, "run_times": {"relaxation_and_ground_state": ["The learned potential PET-MAD, first guess at the structure, which DFT may not use (4 atoms): 10 s on 4 vCPUs (AMD EPYC).", "r²SCAN single point, 8 runs: from 6 s (4 atoms, 196 k-points, spin-polarised) to 17 s (4 atoms, 722 k-points, spin-polarised, light settings) on 4 vCPUs (AMD EPYC), summing to 83 s.", "r²SCAN single point, 2 runs (8 atoms, 392 k-points, spin-polarised, light settings): 8 to 16 s each on 16 vCPUs (AMD EPYC).", "r²SCAN relaxation, 3 runs (4 atoms, 5 steps): from 10 s (3,200 k-points) to 17 s (3,200 k-points, spin-polarised) on 16 vCPUs (AMD EPYC), summing to 38 s.", "r²SCAN relaxation (4 atoms, 722 k-points, 7 steps): 12 s on 4 vCPUs (AMD EPYC).", "r²SCAN single point with band energies (4 atoms, 3,200 k-points, bands at 319 k-points, spin-polarised): 12 s on 16 vCPUs (AMD EPYC).", "Together these used 27 vCPU-minutes."]}}